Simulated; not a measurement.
{"formula": "YbCu3Fe4O12", "space_group": "Im-3", "property": "magnetic ground state among collinear orders", "method": {"name": "r²SCAN+U (U = 3 eV on Cu and 2.5 eV on Fe)", "program": "dft", "known_error": "On oxides and halides with a U in our tests, it told rightly whether a magnet has a net moment or is an antiferromagnet in 158 of 184, missed measured ordered moments by 0.3 μB on average, and gave an order to 10 of 11 that really have none."}, "notes": ["The moments are spins alone, and a site's is that within a sphere whose radius is about 0.4 of its atom's shortest bond.", "Moments that are too large can reverse the polarisation's sign, as they do in iron.", "The measured crystal that matches it was made under high pressure, and may be only metastable at normal pressure.", "r²SCAN binds trivalent Yb too weakly, by about 0.6 eV for each Yb atom beyond its usual error, and divalent YbCl₂ by 0.4, in our tests against measurement. It also puts Yb's filled 4f levels too high, which narrows the gap of a compound of divalent Yb or closes it."], "caution": "Some of these results are doubtful; see the notes after them.", "structure": {"cell": {"a": 7.359}, "sites": [["Yb", "2a", 0, 0, 0], ["Cu", "6b", 0, 0.5, 0.5], ["Fe", "8c", 0.25, 0.25, 0.25], ["O", "24g", 0, 0.1652, 0.3075]], "relaxed_in": "r²SCAN+U (U = 3 eV on Cu and 2.5 eV on Fe)", "starting_structure": "a measured one from the Crystallography Open Database"}, "values": {"magnetic_order": "ferrimagnetic", "kind_of_order_is_decided_in_this_method": false, "net_moment_μB_per_formula_unit": 0.99, "magnetisation_T": 0.058, "site_moments_μB": {"Yb": 0.84, "Fe": [3.89, -3.89]}, "spin_polarisation_at_fermi_level_percent": -59, "list_of_orders": [{"order": "Fe opposed to Yb (spins opposed in none of the Fe–Fe pairs at 3.66 Å, none of the Yb–Yb pairs at 6.33 Å and all of the Fe–Yb pairs at 3.17 Å)", "energy_meV_per_magnetic_atom": -9.0}, {"order": "parallel spins on Yb and Fe with Cu opposed and other moments on Cu", "energy_meV_per_magnetic_atom": -8.0}, {"order": "spins opposed in 1/3 of the Fe–Fe pairs at 3.66 Å, half of the Yb–Yb pairs at 6.33 Å and 1/4 of the Fe–Yb pairs at 3.17 Å", "energy_meV_per_magnetic_atom": -4.5}, {"order": "parallel spins on Yb and Fe with Cu opposed", "energy_meV_per_magnetic_atom": 0}, {"order": "spins opposed in all of the Fe–Fe pairs at 3.66 Å, all of the Yb–Yb pairs at 6.33 Å and half of the Fe–Yb pairs at 3.17 Å", "energy_meV_per_magnetic_atom": 108}]}, "ground_state": {"method": "r²SCAN+U", "program": "dft", "energy_above_hull_meV_per_atom": 59}, "notes_on_the_results": {"notes": ["By their coarse meshes of k-points, the list's energies can be several meV off.", "The polarisation is averaged over about 0.1 eV, and is negative since it favours the minority spin.", "The magnetic order is undecided, since the runs disagree on how the lowest states rank. One of them has a net moment of 15.0 μB per formula unit, and the values are for another. Fe spins are opposed in all of the Fe–Fe pairs at 3.68 Å and in none at 5.20 Å.", "This is the lowest state found from 31 collinear starts. The list's distances and energies, per Yb or Fe atom, are from rougher runs with fewer k-points, on the structure relaxed from parallel spins. The order that ends lowest has all of Fe–Fe at 3.66 Å, none of Yb–Yb at 6.33 Å and half of Fe–Yb at 3.17 Å opposed. With the two compared states relaxed and with the full k-points, this state lies 73 meV per Yb or Fe atom below the state that is the list's zero. The order that is lowest in the list ends 34 meV per Yb or Fe atom above this one. The list leaves out further states, from +24 up.", "In its magnetic order, a distortion shifts atoms by up to 0.01 Å, which is averaged out in the structure that is given.", "The electrons with a U may settle in several states, and the search for others didn't end, so a lower one may have been missed.", "The ground state's Fermi level lies about 0.1 eV below a gap of about 0.8 eV, with 2 holes between them for every 40 atoms. The majority spin has a gap of 0.96 eV, with the Fermi level within 0.05 eV of its lower edge.", "Its bands and formation energy have no values with spin–orbit coupling, since the run with it ended with other moments than the run without, which may or may not be the coupling's doing.", "The sizes of their spin moments in μB with the coupling, and in brackets without it, are: Yb 0.77 (0.84), Fe 3.89 (3.89), net 0.89 (0.99) per formula unit.", "The crystal comes out as a metal with its U, which suits insulators: a U favours moments, and an order of charges or orbitals that would open a gap can be missed."]}}